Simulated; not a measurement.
{"material": "amorphous Co₇₄P₁₈Nb₈", "nominal_atomic_percent": {"Co": 74.0, "Nb": 8.0, "P": 18.0}, "how_its_cells_were_made": "The learned potential PET-OMat-S 1.0 cooled 4 melts of about 100 atoms (starting temperature 1900 to 2100 K) at 21 to 23 K/ps, with its pressure corrected to DFT's, to 45% of their starting temperature, and then to 300 K in a few ps. VASP, in r²SCAN at one k-point, with collinear spin from a ferromagnetic start, then relaxed each glass's atoms and volume at 0 K. So fast a quench leaves more disorder than a real glass has, and the composition may really crystallise or unmix.", "cell": "Number 4 of 4. One cell's values scatter about the glass's.", "atoms_in_the_cell": {"Co": 74, "Nb": 8, "P": 18}, "structure": {"method": "A learned potential's quench, relaxed in r²SCAN by VASP.", "cubic_cell_side_angstrom": 10.463, "positions_angstrom": {"Co": [[4.8, 0.2, 9.62], [8.78, 8.74, 4.63], [7.72, 7.64, 8.06], [2.17, 8.2, 1.81], [8.51, 10.37, 2.99], [5.16, 0.82, 5.45], [2.12, 8.93, 4.03], [3.08, 2.12, 10.1], [0.73, 9.06, 7.47], [5.75, 8.36, 9.33], [4.44, 3.01, 5.97], [2.22, 6.78, 7.56], [7.62, 0.51, 5.27], [4.91, 2.7, 8.4], [3.66, 6.05, 2.79], [3.02, 6.67, 5.08], [2.58, 2.45, 7.47], [2.8, 10.24, 0.7], [1.24, 2.56, 3.22], [6.47, 9.01, 3.94], [6.34, 10.39, 7.49], [9.23, 9.4, 0.94], [4.31, 9.19, 2.58], [3.17, 3.75, 1.61], [9.3, 6.17, 3.62], [2.62, 0.2, 6.2], [7.82, 2.24, 2.86], [1.39, 6.58, 3.38], [7.83, 9.77, 9.32], [10.41, 8.46, 3.03], [0.34, 1.18, 7.33], [9.02, 9.53, 7.1], [0.83, 4.24, 0.02], [6.82, 6.42, 3.75], [0.9, 0.01, 2.37], [9.98, 0.22, 9.33], [0.58, 1.78, 0.63], [7.8, 7.64, 0.03], [4.19, 2.71, 3.56], [4.53, 1.17, 1.52], [2.29, 8.12, 9.72], [9.66, 3.86, 1.89], [2.24, 6.03, 0.84], [5.69, 7.18, 6.05], [0.79, 3.06, 5.82], [8.07, 7.97, 2.46], [9.09, 3.87, 7.04], [8.44, 6.86, 5.86], [8.36, 1.3, 7.75], [5.42, 4.83, 7.17], [3.2, 0.53, 3.69], [4.9, 5.03, 4.75], [7.62, 3.65, 0.55], [8.6, 1.22, 0.67], [2.55, 4.4, 4.19], [10.06, 6.72, 7.5], [0.87, 4.48, 7.95], [5.68, 4.38, 2.36], [0.33, 7.8, 5.38], [4.27, 9.06, 5.16], [5.2, 3.34, 0.15], [6.29, 2.9, 4.4], [7.3, 4.77, 5.42], [7.8, 5.8, 1.47], [5.68, 7.27, 1.56], [2.92, 4.72, 6.49], [3.92, 8.91, 7.77], [9.37, 3.58, 4.4], [9.42, 2.73, 9.4], [9.9, 8.15, 9.35], [5.96, 0.72, 3.31], [6.84, 1.5, 9.53], [6.67, 2.51, 6.68], [7.16, 3.62, 8.69]], "Nb": [[10.24, 6.78, 1.18], [6.17, 5.77, 9.66], [3.28, 4.66, 9.13], [0.18, 0.04, 4.95], [6.55, 9.74, 1.13], [9.07, 5.35, 9.53], [2.1, 0.14, 8.84], [0.45, 5.35, 5.48]], "P": [[4.38, 5.48, 0.82], [4.22, 8.68, 0.38], [2.36, 8.49, 6.18], [1.06, 6.24, 9.39], [4.27, 0.79, 7.54], [1.14, 2.57, 9.08], [2.49, 1.61, 1.79], [0.82, 9.38, 0.32], [1.19, 4.68, 2.29], [2.54, 2.13, 5.11], [7.1, 8.87, 6.12], [7.55, 5.49, 7.47], [4.88, 7.4, 3.85], [9.86, 1.63, 2.6], [7.78, 4.44, 3.19], [9.22, 1.98, 5.83], [4.45, 6.72, 7.97], [6.47, 1.87, 1.26]]}}, "density": {"method": "The volume that VASP's r²SCAN gave after the learned potential's quench.", "known_error": "Against 31 measured amorphous metals it was 3% high on average, and its root-mean-square error in a change was 9%.", "g_per_cm3": 8.21}}